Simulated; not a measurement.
{"material": "amorphous Hf₀.₉Ga₀.₁O₁.₄₂N₀.₃₅ on GaP", "family": "amorphous insulators on silicon, germanium and other cubic channels", "design": {"channel": "GaP", "host": "Hf", "guest": "Ga", "share": 0.1, "nitrogen": 0.2}, "what": "band alignment of amorphous Hf₀.₉Ga₀.₁O₁.₄₂N₀.₃₅ and GaP(001), as the mean of 10 stacks", "method": "A stack is periodic, with two abrupt interfaces on GaP(001), and has no native oxide, interlayer, hydrogen or fixed charge. Both of the channel's faces end in Ga. The insulator has just enough extra anions to take the electrons of the faces' cut bonds. The insulator was melted and quenched between the faces by the learned potential PET-MAD, with every mass set to 25 u, under restraints that keep the channel whole, its back bonds free of anions, the anions apart and the film unpolarised. Then r²SCAN relaxed it for up to about eight steps at one k-point, with the channel's inner planes held, and lined up the two sides by the potentials at their atoms. The insulator's edges are medians over 6 cells of the glass alone, which PET-MAD quenched and r²SCAN relaxed. They are from PBE0 with 1/ε∞ of exact exchange, in one snapshot of PET-MAD's zero-point and 300 K vibrations. The channel's edges are HSE06's at r²SCAN's lattice, with the valence edge raised as spin–orbit coupling raises r²SCAN's. The code is our DFT code, but for the channel's lattice and spin–orbit shift and the glass's ε∞, which are VASP's. The optical permittivity is from r²SCAN in VASP.", "check_against_measurements": {"summary": "This method failed its check, against internal photoemission from one group on 12 channels and photoemission from seven groups on silicon. Between channels, a change in the insulator's conduction edge over the channel's valence edge was 0.68 eV off (root mean square), where 0.5 was allowed and predicting no change gives 0.70. A change of insulator was 0.69 eV off for electrons, against 0.64, and 0.87 for holes, against 0.92. Without silica, both were about twice as far off as predicting no change. Against internal photoemission, the conduction edges of insulators other than silica lay 0.5 eV too low on silicon, on average, and 0.5 eV too high on germanium. Barriers for holes were 0.7 eV too high on average, and Al₂O₃'s and HfO₂'s on silicon 0.9 to 2.3 eV too high. Nine of the alloy channels weren't compared, SiGe among them. The channel's gap, which the barrier for electrons subtracts, is unchecked, as are the density, the permittivity and the bonds.", "properties": {}}, "caveats": ["The potential feels no long-range field, and it sets where the ions near the interface end up, and so the interface's dipole. Melting eight pairs again in r²SCAN moved their mean barriers by up to 0.7 eV, and the standard errors leave that out.", "A stack has a gap if r²SCAN gives it over 0.3 eV at its one k-point. The others are averaged in, and the mean is unsound if they are the majority.", "By our own rule, a cell is partly crystallised if its cations' strongest Bragg peak is over half a perfect crystal's. Glassy ones have 0.15 to 0.4 of it, and some lie between.", "The hybrid's gaps of these glasses can miss those of real films by about 2 eV either way. Silica's is 9.9 eV against a measured 8.9 (Afanas'ev and Stesmans, 2000)."], "percent_of_stacks_with_a_gap": 100.0, "channel_gap_ev": 2.237, "values": {"electron_barrier_ev": 0.871, "hole_barrier_ev": 1.639, "insulator_gap_ev": 4.746, "density_g_cm3": 9.037, "optical_permittivity": 4.696}, "standard_errors_of_sampling": {"electron_barrier_ev": 0.102, "hole_barrier_ev": 0.104, "insulator_gap_ev": 0.065, "density_g_cm3": 0.046, "optical_permittivity": 0.043}, "standard_deviation_between_stacks_ev": 0.268, "with_the_glass_edges_from": {"r2scan": {"electron_barrier_ev": 0.366, "hole_barrier_ev": 0.994}, "hse06": {"electron_barrier_ev": 0.714, "hole_barrier_ev": 1.542}, "dielectric_dependent_pbe0_at_rest": {"electron_barrier_ev": 0.944, "hole_barrier_ev": 1.726}}, "partly_crystallised_but_counted_with_the_rest": {"stacks": "0 of 10", "cells_of_the_glass": "0 of 6"}, "definitions": "The barrier for holes is the channel's valence edge less the insulator's, and that for electrons is the insulator's conduction edge less the channel's. By our own rule, the glass's valence edge passes over one filled level for every 20 anions, which in oxides usually puts it 0.2 to 0.7 eV under the highest, and with nitrogen can put it further. Its conduction edge passes over up to as many empty levels that are spread over fewer than ten atoms.", "run_times": ["r²SCAN and HSE06 on the channel's crystal in our DFT code (8 atoms): 15 s on 16 vCPUs (AMD EPYC).", "melt, quench and vibrations of the glass with PET-MAD, 6 runs (108 atoms): 1,229 to 2,431 s each on 4 vCPUs (AMD EPYC, Intel Xeon).", "r²SCAN relaxation of the glass in our DFT code, 6 runs (108 atoms): 190 to 1,023 s each on 16 vCPUs (AMD EPYC, Intel Xeon).", "levels of the glass in our DFT code, once with HSE06 and twice with dielectric-dependent PBE0, 6 runs (108 atoms): 527 to 1,532 s each on 16 vCPUs (AMD EPYC, Intel Xeon).", "melt and quench of the insulator on the channel with PET-MAD, 10 runs (218 atoms): 523 to 1,389 s each on 16 vCPUs (AMD EPYC, Intel Xeon).", "r²SCAN relaxation of the stack in our DFT code, 10 runs (218 atoms): 159 to 808 s each on 16 vCPUs (Intel Xeon)."]}